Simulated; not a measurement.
{"formula": "Sc2Tl", "space_group": "P6_3/mmc", "property": "magnetic ground state among collinear orders", "method": {"name": "r²SCAN", "program": "dft", "known_error": "On metals with no moment on V to Ni or in an f shell in our tests, it told rightly whether a magnet has a net moment or is an antiferromagnet in 4 of 7, gave moments to 7 of 18 that have no magnetic order, and made weak magnets' moments several times too large. Its competing phases and elements may have used any of our builds. Put on one zero, their energies agreed within 0.13 meV per atom in nine of ten, but about one magnetic run in fifty ended in another state."}, "notes": ["The moments are spins alone, and a site's is that within a sphere whose radius is about 0.4 of its atom's shortest bond.", "A label such as Sc1 counts that element's sites, in the structure's order.", "The values with spin–orbit coupling rest on a further run, with no atom moved and the spins started along c. All the others leave it out.", "r²SCAN can give a metal moments that are too large, or that the real one lacks, and can choose the wrong order."], "caution": "Some of these results are doubtful; see the notes after them.", "structure": {"cell": {"a": 5.042, "c": 6.275}, "sites": [["Sc", "2a", 0, 0, 0], ["Sc", "2c", "1/3", "2/3", 0.25], ["Tl", "2d", "1/3", "2/3", 0.75]], "relaxed_in": "r²SCAN", "starting_structure": "a calculated one from the Open Quantum Materials Database"}, "values": {"magnetic_order": "antiferromagnetic", "kind_of_order_is_decided_in_this_method": true, "net_moment_μB_per_formula_unit": 0.0, "site_moments_μB": {"Sc1": [0.49, -0.49], "Sc2": [0.3, -0.3, 0.16, -0.16], "Tl": [0.04, -0.04, 0.0]}, "with_spin_orbit": {"sizes_of_spin_moments_μB": {"Sc": {"from": 0.16, "to": 0.49}}}, "without_it_on_the_same_k_points": {"sizes_of_spin_moments_μB": {"Sc": {"from": 0.16, "to": 0.49}}}, "list_of_orders": [{"order": "parallel spins", "energy_meV_per_magnetic_atom": 0}, {"order": "spins opposed in none of the Sc1–Sc1 pairs at 3.14 Å, none of the Sc1–Sc2 pairs at 3.31 Å and 1/3 of the Sc1–Sc1 pairs at 5.04 Å (0.4 μB on only 3/4 of the Sc)", "energy_meV_per_magnetic_atom": 1.3}, {"order": "spins opposed in none of the Sc1–Sc1 pairs at 3.14 Å and 2/3 at 5.04 Å (0.5 μB on only half of the Sc)", "energy_meV_per_magnetic_atom": 13.1}, {"order": "spins opposed in all of the Sc1–Sc1 pairs at 3.14 Å and none at 5.04 Å (0.3 μB on only half of the Sc)", "energy_meV_per_magnetic_atom": 55}]}, "ground_state": {"method": "r²SCAN", "program": "dft", "energy_above_hull_meV_per_atom": 0}, "notes_on_the_results": {"notes": ["By their coarse meshes of k-points, the list's energies can be several meV off.", "Spins are parallel out to 4.28 Å, and opposed in 1/3 of the Sc1–Sc1 pairs at 5.04 Å and in none of the Sc2–Sc2 pairs at 5.04 Å. That leaves out the Sc atoms with smaller moments.", "This is the lowest state found from 11 collinear starts. The list's distances and energies, per magnetic atom, are from rougher runs with fewer k-points, on the structure relaxed from parallel spins. The order that ends lowest has none of Sc1–Sc1 at 3.14 Å, 1/6 of Sc1–Sc2 at 3.31 Å and 1/3 of Sc1–Sc1 at 5.04 Å opposed. With the two compared states relaxed and with the full k-points, this state lies 4.5 meV per magnetic atom below parallel spins. The list leaves out further states, from +56 up. The atoms that count as magnetic here are 3/4 of the Sc.", "In its magnetic order, a distortion shifts atoms by up to 0.06 Å, which is averaged out in the structure that is given."]}}